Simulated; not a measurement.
{"formula": "Ca2Ag2Zn15", "space_group": "R-3m", "property": "plasma frequency and Fermi velocity", "method": {"name": "r²SCAN", "program": "The DFT code and BoltzTraP2 26.3.1", "known_error": "In our tests on 28 metals, its plasma frequencies missed the measured ones by 13% in the median and were mostly too high, most of all in the magnets Fe and FeSn, at 1.7 and 2.6 times the measured."}, "notes": ["BoltzTraP2 interpolated the bands from 3984 irreducible k-points. The sums over the Fermi surface are at 300 K, without spin–orbit coupling. The plasma frequency is Drude's, unscreened. All electrons are taken to have one mean free path λ, which isn't calculated. Correlations that make electrons heavier are left out."], "values": {"plasma_frequency_eV": 5.1, "rms_fermi_velocity_1e5_m_per_s": 7.27, "resistivity_times_mean_free_path_1e-16_ohm_m2": 15.0, "lowest_plasma_frequency_eV": 4.56, "highest_plasma_frequency_eV": 6.04, "resistivity_times_mean_free_path_along_best_axis_1e-16_ohm_m2": 11.4, "resistivity_times_mean_free_path_along_worst_axis_1e-16_ohm_m2": 17.8}, "structure": {"cell": {"a": 9.049, "c": 12.969}, "sites": [["Ca", "6c", 0, 0, 0.3435], ["Ag", "6c", 0, 0, 0.1079], ["Zn", "9d", 0.5, 0, 0.5], ["Zn", "18f", 0.2969, 0, 0], ["Zn", "18h", 0.1629, 0.8371, 0.4881]], "relaxed_in": "r²SCAN", "starting_structure": "a calculated one from the Alexandria database"}, "ground_state": {"method": "r²SCAN", "program": "dft", "energy_above_hull_meV_per_atom": 8, "magnetic_order": "none"}, "notes_on_the_results": {"notes": ["The plasma frequency is 4.56 eV in the ab plane and 6.04 along c, with a root mean square of 5.10. On their own k-mesh, these sums have 0.30 states per eV and atom at the Fermi level.", "The resistivity times λ is 17.8 × 10⁻¹⁶ Ω m² in the ab plane and 11.4 along c, with a harmonic mean of 15.0."]}, "run_times": {"this_property": ["r²SCAN single point with band energies, 13 runs (19 atoms, 175 k-points): from 12 s (bands at 35 k-points) to 3.2 min (bands at 1,353 k-points) on 16 vCPUs, summing to 16 min.", "BoltzTraP2, band interpolation and Boltzmann transport, 5 runs (19 atoms): from 3 s (8 bands, 35 irreducible k-points) to 16 s (7 bands, 1,353 irreducible k-points) on 4 vCPUs (Intel Xeon), summing to 41 s.", "BoltzTraP2, band interpolation and Boltzmann transport (19 atoms, 8 bands, 3,984 irreducible k-points): 68 s on 32 vCPUs (Intel Xeon).", "Together these used 4.8 vCPU-hours."]}}